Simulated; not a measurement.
{"formula": "Rb2FeSnBr6", "space_group": "Immm", "property": "magnetic ground state among collinear orders", "method": {"name": "r²SCAN+U+rVV10 (U = 2.5 eV on Fe)", "program": "dft", "known_error": "On oxides and halides with a U in our tests, it told rightly whether a magnet has a net moment or is an antiferromagnet in 158 of 184, missed measured ordered moments by 0.3 μB on average, and gave an order to 10 of 11 that really have none. Its competing phases and elements may have used any of our builds. Put on one zero, their energies agreed within 0.13 meV per atom in nine of ten, but about one magnetic run in fifty ended in another state."}, "notes": ["The moments are spins alone, and a site's is that within a sphere whose radius is about 0.4 of its atom's shortest bond.", "The values with spin–orbit coupling rest on a further run, with no atom moved and the spins started along c. All the others leave it out.", "In our tests on five chlorides and bromides, the gap in r²SCAN with a U was up to 1.5 eV too narrow.", "With a U, an order of the d orbitals can distort a crystal far more than it really does."], "caution": "Some of these results are doubtful; see the notes after them.", "structure": {"cell": {"a": 7.734, "b": 7.787, "c": 11.026}, "sites": [["Rb", "4i", 0, 0, 0.2491], ["Fe", "2b", 0, 0.5, 0.5], ["Sn", "2d", 0.5, 0, 0.5], ["Br", "4j", 0.5, 0, 0.2387], ["Br", "8n", 0.2627, 0.2374, 0]], "relaxed_in": "r²SCAN+U+rVV10 (U = 2.5 eV on Fe)", "starting_structure": "a calculated one from the Alexandria database"}, "values": {"magnetic_order": "antiferromagnetic", "kind_of_order_is_decided_in_this_method": true, "net_moment_μB_per_formula_unit": 0.0, "site_moments_μB": {"Fe": [3.59, -3.59]}, "with_spin_orbit": {"sizes_of_spin_moments_μB": {"Fe": 3.59}}, "without_it_on_the_same_k_points": {"sizes_of_spin_moments_μB": {"Fe": 3.59}}, "list_of_orders": [{"order": "the ground state's order (spins opposed in none of the Fe–Fe pairs at 7.74 Å and half at 7.78 Å)", "energy_meV_per_magnetic_atom": -24}, {"order": "spins opposed in all of the Fe–Fe pairs at 7.74 Å and half at 7.78 Å", "energy_meV_per_magnetic_atom": -4.4}, {"order": "spins opposed in none of the Fe–Fe pairs at 7.74 Å and all at 7.78 Å", "energy_meV_per_magnetic_atom": -2.7}, {"order": "parallel spins", "energy_meV_per_magnetic_atom": 0}]}, "ground_state": {"method": "r²SCAN+U+rVV10", "program": "dft", "energy_above_hull_meV_per_atom": 52}, "notes_on_the_results": {"notes": ["By their coarse meshes of k-points, the list's energies can be several meV off.", "The crystal's structure is within 0.1 Å of space group Fm-3m.", "The crystal's relaxation began in space group Fm-3m with 10 atoms in the primitive cell, and didn't keep that symmetry.", "Spins are parallel out to 7.73 Å, and opposed in 3/5 of the Fe–Fe pairs at 7.78 Å and in all at 10.97 Å. The spins form alternating (011) layers, 6.4 Å apart. In the usual cubic axes of the undistorted crystal, they are (111) layers. With its spins parallel, the net moment is 4.00 μB per formula unit, which counts the spin outside the spheres too.", "This is the lowest state found from five collinear starts. The list's distances and energies, per Fe, are from rougher runs with fewer k-points, on the structure relaxed from parallel spins. With the two compared states relaxed and with the full k-points, this state lies 14.8 meV per Fe below parallel spins. The list leaves out the state without moments, which lies at +2222.", "The electrons with a U may settle in several states, and this is the lowest that a search found in this cell. The orbitals with a U have less symmetry than the starting structure, and the atoms were free to follow. A run that starts from free atoms' orbitals, with high parallel spins, ends instead in a metal. That lies 114 meV per atom above the lowest state that a search of the orbitals finds, with both on a starting guess that a learned potential had relaxed and DFT hadn't."]}}